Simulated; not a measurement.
{"formula": "K2BaUI8", "space_group": "P2/m", "property": "Bader charges", "method": {"name": "r²SCAN+U (U = 1 eV on uranium), with Bader's analysis of the density", "program": "our DFT code", "known_error": "In our tests on over 100 crystals, our DFT code's and VASP's mean charges of an element differed by 0.01 e in the median, and by about 0.3 e at most, in perchlorates, where our DFT code's match a calculation with all the electrons."}, "notes": ["Sites are numbered by element in the order of the structure's list, and are given only where an element's atoms differ by 0.05 e or more.", "A Bader charge is not an oxidation state: in a salt it's usually smaller, and in an alloy it also counts how the atoms share the space.", "Our own script averages the atoms' charges, and gives any maximum of the density on a bond between two like atoms of a non-metal or metalloid to those atoms.", "The values leave out spin–orbit coupling.", "The remaining notes are on the crystal's structure and ground state.", "The ground state's moments on uranium are the spins alone, without the orbital moments that spin–orbit coupling brings. The real moments on uranium, and their order, may be quite different, or they may vanish.", "In our tests on UO₂, CeO₂ and CeF₃, the gap in r²SCAN+U was about 1 to 3 eV too narrow (against the measured gaps in Chen and Kaltsoyannis, J. Phys. Chem. C 126, 11426, 2022; Lukens et al., Chemical Science, 2023; and Itoh et al., Journal of Luminescence, 2009).", "r²SCAN+U can choose the wrong magnetic order, or give one to a crystal that really has none."], "caution": "The crystal's structure or ground state is in some doubt; see the notes after the results.", "structure": {"cell": {"a": 7.432, "b": 10.066, "c": 8.285, "beta": 91.02}, "sites": [["K", "2i", 0, 0.2536, 0], ["Ba", "1g", 0.5, 0, 0.5], ["U", "1h", 0.5, 0.5, 0.5], ["I", "2m", 0.2337, 0, 0.1743], ["I", "2n", 0.2775, 0.5, 0.1902], ["I", "4o", 0.2606, 0.2851, 0.6358]], "relaxed_in": "r²SCAN+U (U = 1 eV on uranium)", "starting_structure": "a calculated one from the Alexandria database"}, "values": {"mean_charges_e": {"K": 0.85, "Ba": 1.54, "U": 2.06, "I": -0.66}, "charges_of_unlike_sites_e": {"I1": -0.79, "I2": -0.63, "I3": -0.61}, "mean_basin_volumes_Å3": {"K": 24.0, "Ba": 30.7, "U": 22.0, "I": 59.5}}, "ground_state": {"method": "r²SCAN+U", "program": "our DFT code", "energy_above_hull_meV_per_atom": 76, "magnetic_order": "ferromagnetic", "kind_of_order_is_decided_in_this_method": false}, "notes_on_the_results": {"notes": ["The basins leave out 7% of the cell, where the density is under 0.001 electrons per bohr³.", "The remaining notes are on the crystal's structure and ground state.", "The magnetic order is undecided, since the lowest states are too close to rank with confidence. The spins lie 7.4 Å or more apart and hardly couple, so they would be paramagnetic at all but the lowest temperatures."]}, "run_times": {"this_property": ["Our DFT code, r²SCAN+U single point with Bader charges (12 atoms, 72 k-points, spin-polarised): 2.5 min on 16 vCPUs (Intel Xeon)."]}}